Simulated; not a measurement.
{"material": "amorphous Ta₇₀Si₃₀ oxide", "family": "optical oxide films and glasses", "design": {"base": "Ta", "second": "Si", "second_percent": 30, "third": null, "third_percent": 0, "fourth": null, "fourth_percent": 0}, "nominal_atomic_percent": {"O": 70.15, "Si": 8.96, "Ta": 20.9}, "method": "One cell of this glass, which learned potentials quenched from the melt and DFT then relaxed. One cell's values scatter about the glass's. Springs kept the hot anions from pairing. So fast a quench leaves more disorder than a real glass has, and the composition may really crystallise or unmix. VASP then calculated the cells in r²SCAN+rVV10 at one k-point, without spin. A cell counts as relaxed if no force is over 0.15 eV/Å. A learned potential proposes how the ions follow a strain or a field, and directions in which it slides are pinned. That can leave one cell's modulus a fifth too high. The moduli are Voigt's averages, an upper bound. Neighbours are counted within 1.32 times the cation's usual distance to its three nearest anions, and their means are over the cations. The mean bond length averages each kind of bond's median. The formation energy is from the elements' crystals and molecules, whose runs had their own cutoff and k-meshes, with no correction. The electrons' responses are plain r²SCAN's. The spectrum is of independent electrons on a finer mesh, with the empty bands raised by HSE06's shift. Tauc's line is fitted where α is 30,000 to 200,000 per cm, and no gap is given where it ends well below the cells' lowest transitions. The index is at 633 nm, from ε∞ in a finite field, with that spectrum's dispersion.", "check_against_measurements": {"summary": "Against measurements on dense films and bulk glasses of oxides and oxynitrides, this method's mean error, and its root-mean-square error in a change, were: density 1% low and 5% (45 cases); Young's modulus 18% low and 21% (29 cases); index 1% high and 3% (34 cases); dielectric constant κ 3% low and 37% (76 cases); Tauc gap 13% low and 23% (31 cases, and 1 with no value). Over amorphous materials of all sorts, they were 1% high and 2% for 50 bond lengths, and 1% high and 13% for 53 coordination numbers. No formation energy or thermal conductivity was compared.", "properties": {"density": {"bar": "met", "least_change_taken_as_resolved": "12%"}, "Young's modulus": {"bar": "missed, with an error in a change of 21% (23% among films), against a bar of 11% and 64% for predicting no change", "least_change_taken_as_resolved": "26%"}, "refractive index": {"bar": "missed, with an error in a change of 4.1% among films, against a bar of 3.5% and 19% for predicting no change", "least_change_taken_as_resolved": "7%"}, "dielectric constant κ": {"bar": "missed, with an error in a change of 37% (45% among films), against a bar of 15% and 90% for predicting no change", "least_change_taken_as_resolved": "57%"}, "Tauc gap": {"bar": "missed, with an error in a change of 23%, against a bar of 9% and 39% for predicting no change", "least_change_taken_as_resolved": "26%"}, "mean bond length": {"bar": "missed, with an error in a change of 2.7% among films, against a bar of 2% and 22% for predicting no change", "least_change_taken_as_resolved": "4%"}, "mean coordination number": {"bar": "missed, with an error in a change of 13% (15% among films), against a bar of 10% and 69% for predicting no change", "least_change_taken_as_resolved": "17%"}}}, "atoms_in_the_cell": {"O": 73, "Si": 9, "Ta": 22}, "density_g_per_cm3": 6.05, "youngs_modulus_gpa": 95.948, "mean_coordination": 5.226, "mean_bond_length_angstrom": 1.874, "formation_energy_ev_per_atom": -3.0, "static_dielectric_constant": 11.93, "refractive_index": 1.922, "tauc_gap_ev": 4.959, "bulk_modulus_gpa": 64.871, "shear_modulus_gpa": 38.272, "electronic_dielectric_constant": 3.564, "hse06_gap_between_levels_at_gamma_ev": 4.981, "failures": [], "structure_from_the_learned_potential": {"cubic_cell_side_angstrom": 11.45, "positions_angstrom": {"O": [[1.12, 4.204, 1.815], [4.635, 8.9, 8.693], [6.202, 10.574, 7.336], [4.299, 3.329, 8.841], [3.715, 8.542, 1.237], [7.848, 8.655, 6.109], [0.767, 10.992, 10.327], [5.283, 4.599, 2.373], [1.543, 5.817, 4.913], [8.331, 10.33, 3.964], [10.439, 8.037, 10.814], [2.143, 7.862, 3.429], [4.114, 6.155, 5.894], [7.196, 7.717, 1.477], [5.171, 0.494, 1.409], [2.86, 4.028, 3.621], [0.385, 6.576, 8.511], [6.716, 7.227, 8.563], [0.527, 1.443, 0.991], [2.344, 1.449, 10.416], [9.749, 7.922, 8.155], [5.683, 10.301, 4.917], [1.958, 1.213, 3.272], [6.006, 10.14, 11.189], [7.917, 4.501, 2.714], [3.452, 9.167, 6.142], [0.405, 9.937, 7.955], [6.976, 1.089, 5.231], [10.487, 8.635, 5.658], [2.468, 11.231, 1.003], [6.847, 2.191, 7.416], [7.325, 1.181, 9.899], [2.491, 4.728, 7.426], [10.102, 6.915, 1.623], [0.553, 3.643, 5.611], [1.935, 4.032, 10.823], [6.319, 4.649, 8.041], [3.645, 10.476, 3.388], [4.661, 4.295, 0.05], [0.581, 1.15, 8.192], [10.625, 6.192, 6.274], [8.724, 5.61, 9.096], [7.763, 5.476, 0.51], [10.527, 4.881, 3.569], [4.202, 0.634, 6.56], [4.294, 6.299, 8.653], [1.617, 7.554, 6.595], [8.925, 1.46, 2.886], [8.493, 6.912, 3.958], [9.636, 2.214, 7.929], [3.35, 2.526, 1.223], [7.971, 5.984, 6.613], [4.848, 3.502, 6.051], [11.061, 11.393, 3.007], [2.871, 6.165, 1.559], [8.994, 2.998, 5.125], [11.288, 2.524, 3.402], [6.926, 3.825, 10.385], [6.95, 2.344, 1.071], [5.889, 9.539, 2.473], [8.11, 11.289, 1.004], [10.09, 9.493, 1.584], [1.006, 8.117, 1.109], [11.051, 2.537, 10.222], [10.008, 3.472, 1.29], [8.909, 0.02, 6.439], [4.558, 8.025, 4.155], [5.39, 7.419, 10.802], [0.06, 3.91, 8.093], [10.903, 5.323, 10.85], [4.527, 1.674, 3.809], [5.073, 1.686, 10.509], [2.738, 10.912, 8.41]], "Si": [[1.158, 11.17, 8.731], [0.494, 1.23, 2.676], [4.921, 9.534, 3.739], [7.425, 5.84, 8.132], [10.841, 8.231, 0.946], [1.491, 0.509, 11.419], [11.102, 2.429, 8.611], [2.425, 7.709, 1.823], [5.242, 7.484, 9.198]], "Ta": [[9.041, 7.226, 5.684], [3.58, 0.624, 2.386], [9.369, 3.278, 3.159], [6.606, 0.588, 0.139], [9.232, 11.0, 2.528], [3.45, 2.974, 10.6], [4.237, 10.252, 7.401], [3.452, 4.38, 1.907], [8.373, 6.415, 2.064], [0.739, 5.132, 6.79], [0.884, 4.326, 3.842], [5.2, 1.758, 5.5], [7.367, 10.427, 5.819], [6.495, 4.117, 0.885], [6.23, 2.644, 9.213], [4.335, 4.905, 7.335], [8.482, 1.844, 6.492], [2.957, 7.455, 5.137], [5.592, 8.687, 0.789], [11.41, 8.276, 7.226], [10.272, 6.621, 9.572], [0.06, 3.752, 0.198]]}}, "structure_relaxed_by_dft": {"cubic_cell_side_angstrom": 11.403, "positions_angstrom": {"O": [[1.104, 4.125, 1.803], [4.663, 8.832, 8.429], [6.215, 10.67, 7.374], [4.298, 3.3, 8.788], [3.689, 8.571, 1.293], [7.866, 8.624, 6.201], [0.844, 10.911, 10.243], [5.248, 4.656, 2.347], [1.518, 5.795, 4.823], [8.21, 10.243, 3.991], [10.336, 8.008, 10.773], [2.028, 7.93, 3.412], [4.098, 6.175, 5.897], [7.188, 7.766, 1.464], [5.156, 0.486, 1.394], [2.861, 4.01, 3.597], [0.374, 6.517, 8.53], [6.724, 7.164, 8.613], [0.515, 1.399, 0.984], [2.364, 1.429, 10.381], [9.712, 7.858, 8.106], [5.515, 10.017, 5.172], [1.949, 1.251, 3.275], [6.004, 10.145, 11.135], [7.864, 4.511, 2.667], [3.199, 9.111, 6.035], [0.487, 9.879, 7.888], [6.956, 1.009, 5.176], [10.503, 8.551, 5.62], [2.47, 11.171, 1.035], [6.797, 2.184, 7.321], [7.351, 1.208, 9.845], [2.502, 4.625, 7.371], [10.086, 6.865, 1.64], [0.568, 3.617, 5.604], [1.931, 4.017, 10.796], [6.303, 4.598, 8.024], [3.661, 10.501, 3.459], [4.642, 4.305, 0.033], [0.633, 1.144, 8.121], [10.552, 6.11, 6.26], [8.714, 5.493, 9.031], [7.708, 5.535, 0.481], [10.463, 4.844, 3.55], [4.157, 0.677, 6.41], [4.284, 6.256, 8.653], [1.578, 7.29, 6.64], [8.863, 1.425, 2.919], [8.408, 6.921, 3.95], [9.615, 2.217, 7.866], [3.362, 2.518, 1.213], [7.899, 5.959, 6.579], [4.882, 3.563, 5.978], [11.005, 11.31, 3.026], [2.803, 6.186, 1.598], [8.903, 3.025, 5.088], [11.197, 2.485, 3.391], [6.917, 3.818, 10.357], [6.935, 2.352, 1.09], [5.876, 9.544, 2.555], [8.094, 11.245, 1.015], [10.008, 9.429, 1.612], [0.989, 8.139, 1.045], [11.008, 2.463, 10.167], [9.925, 3.412, 1.261], [8.904, 0.003, 6.438], [4.468, 7.919, 4.063], [5.274, 7.524, 10.752], [0.089, 3.905, 8.094], [10.853, 5.276, 10.835], [4.582, 1.749, 3.742], [5.084, 1.693, 10.46], [2.822, 10.881, 8.28]], "Si": [[1.246, 11.121, 8.646], [0.482, 1.194, 2.677], [4.861, 9.456, 3.786], [7.407, 5.788, 8.114], [10.774, 8.196, 0.938], [1.51, 0.474, 11.373], [11.086, 2.409, 8.552], [2.377, 7.748, 1.824], [5.217, 7.483, 9.14]], "Ta": [[9.008, 7.187, 5.676], [3.591, 0.661, 2.392], [9.31, 3.265, 3.132], [6.613, 0.618, 0.131], [9.16, 10.928, 2.569], [3.455, 2.966, 10.547], [4.258, 10.21, 7.159], [3.417, 4.398, 1.876], [8.331, 6.429, 2.071], [0.763, 5.138, 6.783], [0.876, 4.259, 3.832], [5.227, 1.815, 5.449], [7.357, 10.38, 5.864], [6.483, 4.14, 0.886], [6.232, 2.653, 9.157], [4.331, 4.907, 7.294], [8.452, 1.836, 6.445], [2.874, 7.413, 5.08], [5.571, 8.722, 0.826], [11.385, 8.212, 7.222], [10.204, 6.559, 9.561], [0.045, 3.683, 0.191]]}}, "run_times": ["melt and quench on the learned potential PET-MAD-S 1.6 (with VASP's single points, to correct its pressure), 6 runs (97 to 104 atoms): 3,472 to 9,896 s each on 4 vCPUs (AMD EPYC, Intel Xeon).", "r²SCAN+rVV10 relaxation in VASP, 6 runs (97 to 104 atoms): 358 to 1,567 s each on 16 vCPUs (AMD EPYC, Intel Xeon).", "r²SCAN response to a field in VASP, 4 runs (97 to 104 atoms): 1,051 to 2,190 s each on 16 vCPUs (AMD EPYC, Intel Xeon).", "r²SCAN+rVV10 force constants in VASP, 4 runs (97 to 104 atoms): 656 to 841 s each on 16 vCPUs (AMD EPYC, Intel Xeon).", "r²SCAN+rVV10 elastic constants in VASP, 6 runs (97 to 104 atoms): 760 to 1,418 s each on 16 vCPUs (AMD EPYC, Intel Xeon).", "HSE06 levels in VASP, 4 runs (97 to 104 atoms): 183 to 288 s each on 16 vCPUs (AMD EPYC, Intel Xeon).", "r²SCAN optical spectrum in VASP, 4 runs (97 to 104 atoms): 427 to 1,349 s each on 16 vCPUs (AMD EPYC, Intel Xeon)."]}